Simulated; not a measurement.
{"formula": "Sr2CaPt4Sn3", "space_group": "P-4m2", "property": "plasma frequency and Fermi velocity", "method": {"name": "r²SCAN", "program": "The DFT code and BoltzTraP2 26.3.1", "known_error": "In our tests on 28 metals, its plasma frequencies missed the measured ones by 13% in the median and were mostly too high, most of all in the magnets Fe and FeSn, at 1.7 and 2.6 times the measured."}, "notes": ["BoltzTraP2 interpolated the bands from 228 irreducible k-points. The sums over the Fermi surface are at 300 K, without spin–orbit coupling. The plasma frequency is Drude's, unscreened. All electrons are taken to have one mean free path λ, which isn't calculated. Correlations that make electrons heavier are left out."], "values": {"plasma_frequency_eV": 3.79, "rms_fermi_velocity_1e5_m_per_s": 5.03, "resistivity_times_mean_free_path_1e-16_ohm_m2": 18.1, "lowest_plasma_frequency_eV": 2.9, "highest_plasma_frequency_eV": 4.17, "resistivity_times_mean_free_path_along_best_axis_1e-16_ohm_m2": 14.8, "resistivity_times_mean_free_path_along_worst_axis_1e-16_ohm_m2": 32.7}, "structure": {"cell": {"a": 4.643, "c": 11.085}, "sites": [["Sr", "2g", 0, 0.5, 0.2687], ["Ca", "1a", 0, 0, 0], ["Pt", "1c", 0.5, 0.5, 0.5], ["Pt", "1d", 0, 0, 0.5], ["Pt", "2g", 0, 0.5, 0.8575], ["Sn", "1b", 0.5, 0.5, 0], ["Sn", "2g", 0, 0.5, 0.6205]], "relaxed_in": "r²SCAN", "starting_structure": "a calculated one from the Alexandria database"}, "ground_state": {"method": "r²SCAN", "program": "dft", "energy_above_hull_meV_per_atom": 57, "magnetic_order": "none"}, "notes_on_the_results": {"notes": ["The plasma frequency is 4.17 eV in the ab plane and 2.90 along c, with a root mean square of 3.79. On their own k-mesh, these sums have 0.52 states per eV and atom at the Fermi level.", "The resistivity times λ is 14.8 × 10⁻¹⁶ Ω m² in the ab plane and 32.7 along c, with a harmonic mean of 18.1."]}, "run_times": {"this_property": ["r²SCAN single point with band energies (10 atoms, 196 k-points, bands at 40 k-points): 44 s on 4 vCPUs (AMD EPYC).", "r²SCAN single point with band energies, 4 runs (10 atoms, 196 k-points): from 17 s (bands at 93 k-points) to 44 s (bands at 320 k-points) on 16 vCPUs (AMD EPYC), summing to 2.0 min.", "BoltzTraP2, band interpolation and Boltzmann transport, 3 runs (10 atoms, 7 bands): from 4 s (40 irreducible k-points) to 5 s (228 irreducible k-points) on 4 vCPUs, summing to 13 s.", "Together these used 35 vCPU-minutes."]}}